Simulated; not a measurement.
{"formula": "La3PtIn3Ge2", "space_group": "P-62m", "property": "orbital make-up of the electronic states", "method": {"name": "r²SCAN, with Löwdin's projections of the states", "program": "our DFT code", "known_error": "In our tests on 61 crystals, our DFT code and VASP agreed within 0.05 eV on a centre and 1 point on a share nine times in ten, but another choice of orbitals often changes a share by 10 to 60% of itself, and typically moves a centre by 0.1 eV, or by 0.3 for an early metal's d and 0.7 for a metal's p."}, "notes": ["Our DFT code projects the states on free atoms' orbitals, made orthogonal by Löwdin's method, and our own script averages over energy, so counts and shares are approximate.", "A shell's centre is the mean energy of the middle 80% of its filled states, over all its element's atoms, and its marks are the means around their 10% and 90% points. Its count includes its share of the bonds, so a formally empty shell has one too.", "Energies are from the Fermi level, and states are counted down to −12 eV, or −17 for La 5d, In 5s, In 5p, Ge 4s and Ge 4p. A shell may have gaps between its marks, so its centre is a mean and needn't be a level. Weight in a distant band can pull a mark far out, and the centre too.", "Densities of states are of both spins, and are converged to about 5%, except beside narrow peaks and in dips. Those at the Fermi level are averaged over about 0.1 eV, so beside a steep edge they take in its tail.", "The rest of the states lies in shells that aren't named, such as most elements' outer s, or in no orbital, as between the atoms. Most metals' empty p shells aren't projected on, so their neighbours' counts and shares take in part of that weight.", "The d shell of La is wide enough to take in part of the neighbours' states, so its weight in the filled states and at the Fermi level can be too high.", "The f shell of La is empty in the free atom, so its count is mixed in from other states, and its weight in the filled states and at the Fermi level depends much on the projection.", "These states are calculated without spin–orbit coupling, which would split In 5p and Pt 5d."], "structure": {"cell": {"a": 7.587, "c": 4.502}, "sites": [["La", "3f", 0.4079, 0, 0], ["Pt", "1a", 0, 0, 0], ["In", "3g", 0.7634, 0, 0.5], ["Ge", "2d", "1/3", "2/3", 0.5]], "relaxed_in": "r²SCAN", "starting_structure": "a calculated one from the Alexandria database"}, "values": {"filled_shells": {"La 5d": {"electrons_per_atom": 2.2, "centre_eV": -2.46, "lower_mark_eV": -7.0, "upper_mark_eV": -0.4}, "La 4f": {"electrons_per_atom": 0.2, "centre_eV": -1.87, "lower_mark_eV": -4.7, "upper_mark_eV": -0.2}, "Pt 5d": {"electrons_per_atom": 8.9, "centre_eV": -3.59, "lower_mark_eV": -4.7, "upper_mark_eV": -2.5}, "In 5s": {"electrons_per_atom": 1.1, "centre_eV": -5.94, "lower_mark_eV": -8.7, "upper_mark_eV": -1.8}, "In 5p": {"electrons_per_atom": 1.9, "centre_eV": -3.13, "lower_mark_eV": -7.7, "upper_mark_eV": -0.8}, "Ge 4s": {"electrons_per_atom": 1.3, "centre_eV": -8.5, "lower_mark_eV": -9.4, "upper_mark_eV": -4.8}, "Ge 4p": {"electrons_per_atom": 2.8, "centre_eV": -2.42, "lower_mark_eV": -5.0, "upper_mark_eV": -1.2}}, "states_at_the_fermi_level_per_eV_per_atom": 0.46, "mean_states_per_eV_per_atom_in_ranges_from_the_fermi_level": {"−1.5 to 0 eV": 0.42, "−0.3 to 0 eV": 0.51, "0 to 0.3 eV": 0.45, "0 to 1.5 eV": 0.74}, "shares_at_the_fermi_level_percent": {"La 5d": 48, "In 5p": 20, "Pt 5d": 8, "Ge 4p": 6, "La 4f": 6, "In 5s": 5, "Ge 4s": 3, "the rest": 4}, "states_at_the_fermi_level_per_eV_per_atom_of_its_element": {"La 5d": 0.66, "La 4f": 0.084, "Pt 5d": 0.33, "In 5s": 0.075, "In 5p": 0.27, "Ge 4s": 0.053, "Ge 4p": 0.13}}, "ground_state": {"method": "r²SCAN", "program": "our DFT code", "energy_above_hull_meV_per_atom": 0, "magnetic_order": "none"}, "notes_on_the_results": {"notes": ["Within 1.5 eV of the Fermi level the density of states, per eV and atom and averaged over about 0.1 eV, is highest (1.16) at +1.25 eV. Within 1.5 eV of the Fermi level it is lowest (0.15) at −0.60 eV."]}, "run_times": {"this_property": ["Our DFT code, r²SCAN single point with density of states (9 atoms, 288 k-points, 1,500-point k-mesh for the density of states): 27 s on 16 vCPUs (AMD EPYC)."]}}